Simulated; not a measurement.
{"formula": "Ba2MgWO6", "space_group": "Fm-3m", "property": "the optical frequencies, with the atoms that move in each", "method": {"name": "lattice dynamics at Γ, starting from the crystal as relaxed in rVV10", "program": "VASP 6.6.1", "run_in": "rVV10", "as_run": ["VASP calculated the vibrations at Γ from displacements in rVV10, for the relaxed crystal."], "in_general": "The harmonic frequencies at the zone centre of the primitive cell are calculated in the ground state's own method and magnetic order, for a metal or an insulator. They leave out the longitudinal shift, anharmonicity and the rest of the zone, so they can't show that a crystal is stable. Against 15 or more crystals' measurements, r²SCAN's and HSE06's highest frequency was typically 2 or 3% off, more if soft. Our DFT code gives the force constants, or VASP the forces on displaced atoms, from which our own scripts take them. The scripts impose the crystal's symmetry and the acoustic sum rule, and find the modes."}, "notes": ["VASP calculated the vibrations at Γ from displacements in rVV10, for the relaxed crystal."], "values": {"lowest_optical_vibration_at_Γ_in_cm⁻¹": 121, "highest_vibration_at_Γ_without_the_longitudinal_shift_in_cm⁻¹": 773}, "structure": {"cell": {"a": 8.187}, "sites": [["Ba", "8c", 0.25, 0.25, 0.25], ["Mg", "4a", 0, 0, 0], ["W", "4b", 0.5, 0.5, 0.5], ["O", "24e", 0.2609, 0, 0]], "relaxed_in": "rVV10", "starting_structure": "a measured one from the Crystallography Open Database"}, "notes_on_the_results": {"notes": ["Optical vibrations at Γ in cm⁻¹, each with the element that has the largest share of its kinetic energy: 121 (×3, 100% Ba), 127 (×3, 100% O), 134 (×3, 52% Ba), 259 (×3, 100% O), 278 (×3, 47% O), 315 (×3, 52% Mg), 419 (×3, 100% O), 532 (×2, 100% O), 574 (×3, 96% O), 773 (100% O). In a polar crystal these are the transverse frequencies.", "Each element's frequency in cm⁻¹, if one of its atoms moved in every primitive cell, all in step, with the other atoms held, as a root mean square over sites and directions: Ba 110, Mg 293, W 223 and O 413. The root mean square of all the frequencies at Γ, with the three acoustic ones as zero, is 344 cm⁻¹."]}, "run_times": {"this_calculation": ["VASP, rVV10 forces in one displaced cell for Γ phonons, 6 runs (10 atoms, 5×5×5 k-mesh): 94 s to 2.5 min each on 16 vCPUs, summing to 12 min."]}}